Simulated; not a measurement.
{"formula": "YHf3Zr2N6", "space_group": "C2/m", "property": "Bader charges", "method": {"name": "r²SCAN, with Bader's analysis of the density", "program": "our DFT code", "known_error": "In our tests on over 100 crystals, our DFT code's and VASP's mean charges of an element differed by 0.01 e in the median, and by about 0.3 e at most, in perchlorates, where our DFT code's match a calculation with all the electrons."}, "notes": ["Sites are numbered by element in the order of the structure's list, and are given only where an element's atoms differ by 0.05 e or more.", "A Bader charge is not an oxidation state: in a salt it's usually smaller, and in an alloy it also counts how the atoms share the space.", "Our own script averages the atoms' charges, and gives any maximum of the density on a bond between two like atoms of a non-metal or metalloid to those atoms.", "Electrons between the atoms, as in an electride, count as an atom's unless the density has a maximum there.", "The values leave out spin–orbit coupling."], "structure": {"cell": {"a": 14.234, "b": 3.241, "c": 6.535, "beta": 103.87}, "sites": [["Y", "2a", 0, 0, 0], ["Hf", "2c", 0, 0, 0.5], ["Hf", "4i", 0.3313, 0, 0.169], ["Zr", "4i", 0.3287, 0, 0.6589], ["N", "4i", 0.1609, 0, 0.5912], ["N", "4i", 0.1713, 0, 0.0768], ["N", "4i", 0.4982, 0, 0.2647]], "relaxed_in": "r²SCAN", "starting_structure": "a calculated one from the Alexandria database"}, "values": {"mean_charges_e": {"Y": 1.82, "Hf": 2.16, "Zr": 1.8, "N": -1.99}, "charges_of_unlike_sites_e": {"Hf1": 2.22, "Hf2": 2.14}, "mean_basin_volumes_Å3": {"Y": 12.2, "Hf": 10.9, "Zr": 12.4, "N": 12.8}}, "ground_state": {"method": "r²SCAN", "program": "our DFT code", "energy_above_hull_meV_per_atom": 42, "magnetic_order": "none"}, "run_times": {"this_property": ["Our DFT code, r²SCAN single point with Bader charges (12 atoms, 600 k-points): 20 s on 16 vCPUs (Intel Xeon)."]}}